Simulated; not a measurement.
{"formula": "Ga5P3Se2S", "space_group": "Pmm2", "property": "piezoelectric response", "method": {"name": "r²SCAN, from the Berry phases and stresses of strained cells, the Born charges and the vibrations at Γ, at 0 K", "program": "dft", "known_error": "In our tests of r²SCAN on three crystals like wurtzite, d₃₃ was 2 to 20% from the measured one, and a soft crystal's coefficients, or those whose electrons' and atoms' parts largely cancel, can be much further off."}, "notes": ["The coefficients are the independent ones of one domain, in Voigt's notation, with x along a and y in the plane of a and b. e is for a held strain, and d for a free crystal. Both change sign in the inverted crystal.", "The remaining notes are on the crystal's structure and ground state.", "The gap in r²SCAN is typically 20 to 30% too narrow, by our tests."], "caution": "Some of these results are doubtful; see the notes after them.", "values": {"largest_longitudinal_e_C_per_m2": 0.23, "largest_longitudinal_d_pC_per_N": 2.0, "largest_shear_d_pC_per_N": 4.9, "size_of_hydrostatic_d_pC_per_N": 1.0, "largest_longitudinal_g_mV_m_per_N": 21.2, "largest_thickness_coupling_k2_percent": 0.4, "largest_shear_thickness_coupling_k2_percent": 1.0, "largest_clamped_film_e31f_C_per_m2": 0.17, "largest_harvesting_figure_GPa": 0.32, "e_C_per_m2": {"e15": 0.22, "e24": 0.19, "e31": 0.14, "e32": 0.02, "e33": 0.04}, "d_pC_per_N": {"d15": 4.3, "d24": 4.9, "d31": 1.1, "d32": 0.1, "d33": -0.1}, "elastic_constants_GPa": {"C11": 135, "C12": 15.2, "C13": 38.9, "C22": 136, "C23": 38.9, "C33": 93.2, "C44": 38.7, "C55": 50.5, "C66": 18.6}}, "structure": {"cell": {"a": 3.85, "b": 11.437, "c": 5.493}, "sites": [["Ga", "1a", 0, 0, 0], ["Ga", "2g", 0, 0.3416, 0.0083], ["Ga", "2h", 0.5, 0.1653, 0.4971], ["P", "1c", 0.5, 0, 0.7511], ["P", "2g", 0, 0.1693, 0.2487], ["Se", "2h", 0.5, 0.3456, 0.7293], ["S", "1b", 0, 0.5, 0.2422]], "relaxed_in": "r²SCAN", "starting_structure": "a calculated one, made by putting other elements into a structure from the Materials Project or the Crystallography Open Database and relaxing it with the learned potential PET-OMat"}, "ground_state": {"method": "r²SCAN", "program": "dft", "energy_above_hull_meV_per_atom": 5, "magnetic_order": "none"}, "notes_on_the_results": {"notes": ["The longitudinal e is largest in size along (x, y, z) = (0.80, 0.00, 0.59), at +0.23 C/m². Of that, +0.80 comes from the electrons with the atoms held, and −0.57 from the atoms' shifts, to which the vibration at 205 cm⁻¹ (55% Se and 45% Ga, by kinetic energy) gives −0.29.", "A plate's most nearly longitudinal thickness vibration has a coupling k² of up to 0.4%, with the plate's normal along (x, y, z) = (0.67, 0.46, 0.58). Along it, the static permittivity with the cell held is 10.9, and the stiffness against stretching is 114 GPa. A shear thickness vibration's k² is up to 1.0%, with the normal along b. Its motion is along (x, y, z) = (0.00, 0.00, 1.00), with an e of 0.19 C/m² in size and a stiffness at zero field of 38.7 GPa. The static permittivity along that normal is 10.1.", "In a film that its substrate holds in the plane, the transverse coefficient e₃₁,f, which is the charge on its faces for a stretch in the plane, is up to 0.17 C/m² in size, with the film's normal along (x, y, z) = (0.00, 0.78, 0.63). With that normal, e₃₁,f is −0.17 C/m² for a stretch along (x, y, z) = (0.00, −0.63, 0.78), against +0.04 for one across that. Of the −0.17, +0.55 comes from the electrons with the atoms held, and −0.72 from the atoms' shifts. The harvesting figure e₃₁,f²/ε is up to 0.32 GPa, with the normal along (x, y, z) = (0.00, 0.78, 0.63), where the film's relative permittivity is 10.1.", "In size, the largest longitudinal d is 2.0 pC/N, along (x, y, z) = (0.82, 0.00, 0.57). The largest voltage coefficient g of a plate with electrodes on its faces, which is d over the free crystal's permittivity, both along its normal, is 21.2 mV m/N, along (x, y, z) = (0.00, 0.82, 0.57). The largest shear coefficient of any cut is 4.9 pC/N in size, with the field along b, and the shear in a plane that contains the field. The hydrostatic coefficient, which is the polarisation that an equal pressure on all sides gives, is 1.0 pC/N in size. For a field along the polar axis, in whichever sense gives the larger result, the least of the three principal strain coefficients is −0.1 pC/N. That is no further from zero than its error of 0.8 pC/N, so its sign isn't settled.", "The electrons' and the atoms' parts largely cancel, so e and the figures that follow from it are rough."]}, "run_times": {"this_property": ["r²SCAN DFPT Γ-point phonons, permittivity and Born charges with their ground state (11 atoms, 64 k-points, 216-point k-mesh for the density and further k-points of its own for the field's response): 56 s on 16 vCPUs (AMD EPYC).", "r²SCAN single point with Berry-phase polarisation, 7 runs (11 atoms, 162 k-points): 22 to 42 s each on 4 vCPUs (AMD EPYC), summing to 4.3 min.", "Together these used 32 vCPU-minutes."]}}